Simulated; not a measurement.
{"formula": "Y3Mg3CuZnAl", "space_group": "P-6", "property": "optical response and colour of a metal", "method": {"name": "r²SCAN", "program": "dft", "known_error": "In our tests on 21 metals, its reflectance near 633 nm missed the measured one by 4 percentage points in the median, but by 19 to 28 in copper, TiN and AuAl₂, and in an earlier test by 38 in VN."}, "notes": ["The spectrum is that of independent particles, without local fields or spin–orbit coupling. The free electrons' damping isn't calculated, but taken as 0.1 eV. The transitions between bands are smeared by 0.1 eV, and their lifetimes, which would smooth peaks and dips, are left out.", "A reflectance is a flat surface's at normal incidence, and the colour is that of its mirror reflection in daylight. They and ε are means over polarisations. The film is free-standing and has that mean ε, and the sunlight is AM1.5G. The sphere is far smaller than the wavelength, and a value for a range is a mean over photon energy.", "The lowest plasmon is taken as the first energy at which ε₁ rises through zero with an ε₂ under 2, or under 5 if that zero is sharp. The strongest peak of energy loss can lie far higher."], "structure": {"cell": {"a": 7.514, "c": 4.152}, "sites": [["Y", "3j", 0.0054, 0.4106, 0], ["Mg", "3k", -0.0007, 0.7595, 0.5], ["Cu", "1a", 0, 0, 0], ["Zn", "1d", "1/3", "2/3", 0.5], ["Al", "1f", "2/3", "1/3", 0.5]], "relaxed_in": "r²SCAN", "starting_structure": "a calculated one from the Open Quantum Materials Database"}, "values": {"unscreened_plasma_energy_of_free_electrons_eV": 3.2, "least_unscreened_plasma_energy_over_polarisations_eV": 1.91, "polarisation_of_plasmon_and_onset": "along c", "lowest_plasmon_eV": 3.73, "interband_onset_eV": null, "width_of_clear_window_above_plasmon_eV": 0.0, "reflectance_percent": {"450 nm": 56, "550 nm": 67, "633 nm": 67, "650 nm": 66}, "permittivity_at_633_nm": {"ε1": -12, "ε2": 21}, "interband_ε2": {"0.5 eV": 71, "0.75 eV": 41, "1 eV": 34, "1.25 eV": 28, "1.5 eV": 29, "2 eV": 19, "3 eV": 7.2, "5 eV": 6.7}, "plasmonic_quality_−ε1/ε2_at_633_nm": 0.58, "colour_CIELAB": {"L*": 85, "a*": -1, "b*": 9, "C*": 9}, "sunlight_absorbed_by_an_opaque_piece_percent": 36, "daylight_through_a_10_nm_film_percent": 29, "width_of_hyperbolic_range_eV": 0.0, "absorption_of_a_small_sphere_in_water_um2_per_um3": {"400 to 700 nm": 24, "700 to 1350 nm": 5.1}, "mean_interband_ε2_from_800_to_2500_nm": 37}, "ground_state": {"method": "r²SCAN", "program": "dft", "energy_above_hull_meV_per_atom": 3, "magnetic_order": "none"}, "notes_on_the_results": {"notes": ["The free electrons' plasma energy is 3.20 eV (1.9 across c and 4.8 along c). The plasmon is given for light polarised along c, where the crystal conducts best. With the transitions between bands, the lowest plasmon lies at 3.73 eV, where that polarisation's ε₁ rises through zero and ε₂, with the free electrons' part, is 4.3. With such a loss a zero counts only if its width is under a fifth of its energy, and this one's width is 0.62 eV. By axis, the lowest plasmons are: none under 8 eV (a zero at 3.78 eV is too damped) across c and 3.73 eV along c.", "Up to 8 eV, the mean ε₂ of the transitions between bands has a local peak of 7.4 at 4.6 eV. For light polarised along c, the ε₂ of the transitions between bands is already over 1 at 0.3 eV, the lowest energy that is looked at, so no onset is given. It is over 1 at the plasmon, so no clear window, in which it would stay under 1, opens there.", "At 633 nm, depending on the polarisation, it reflects 69% across c and 64% along c, a contrast of 5 points.", "Between 0.5 and 5 eV, a small sphere of it in water absorbs with its most prominent peak at 3.51 eV, where its cross-section for each volume is 77 μm² per μm³ and ε is −2.4 + 4.3i for the polarisation that absorbs most. The sphere's plasmon needs ε₁ near −3.5 and a small ε₂.", "From 4.21 eV to 4.46 eV, ε₁ is negative for one polarisation and positive for another, and that is the widest of several such stretches. But to count as hyperbolic it has to be larger in size than ε₂ in both, and no such range is 0.05 eV wide. Within that stretch it comes nearest at 4.37 eV, where ε is 0.71 + 7.0i across c and −0.74 + 7.8i along c."]}, "run_times": {"this_property": ["r²SCAN single point with independent-particle optics (9 atoms, 396 k-points, 73 empty bands, k·p interpolation between the k-points): 64 min on 4 vCPUs (AMD EPYC)."]}}